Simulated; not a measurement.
{"formula": "Bi2Cu2InO4S2", "space_group": "I4/mmm", "property": "relaxed structure and formation energy", "method": {"name": "r²SCAN+rVV10", "program": "dft", "known_error": "On layered crystals in our tests, it missed measured formation enthalpies by 0.08 eV per atom and volumes by 1.9% on average. Its competing phases and elements may have used any of our builds. Put on one zero, their energies agreed within 0.13 meV per atom in nine of ten, but about one magnetic run in fifty ended in another state."}, "notes": ["A learned potential took the relaxation's first steps, and DFT finished it. No distortion of lower symmetry was looked for, except any that an order of spins or orbitals brings, so the crystal may be unstable against one.", "The values with spin–orbit coupling rest on a further run, with no atom moved. All the others leave it out. In our tests on four compounds of Pb, formation energies lay 0.12 eV per atom below measured enthalpies on average without the coupling, and 0.03 below with it.", "The hull is built from a list of measured and predicted phases of these elements, in the same method. Most of those were relaxed by a learned potential and then loosely by DFT, which in a few left the potential's cell as it was.", "In our tests the cohesive energies of 22 transition metals missed by 0.4 eV per atom on average, and a compound carries its elements' errors in proportion.", "Without spin–orbit coupling, which lowers free atoms of Tl, Pb, Bi and Po, the cohesive energy is too high.", "The states at the Fermi level are averaged over about 0.1 eV.", "Our list of phases has no other structure of this formula, so none was compared.", "r²SCAN binds monovalent Cu in oxides too weakly against divalent Cu and the metal, by about 0.1 eV for each Cu atom in our test against measurement. So it makes Cu₂O unstable against CuO and Cu, though the real one is stable."], "values": {"formation_energy_eV_per_atom": -1.082, "energy_above_hull_meV_per_atom": 34, "cohesive_energy_eV_per_atom": 4.13, "band_gap_eV": 0.0, "states_at_fermi_level_per_eV_per_atom": 0.23, "unenhanced_sommerfeld_coefficient_mJ_per_K2_per_mol_of_atoms": 0.54, "density_g_per_cm3": 7.76, "volume_Å3_per_atom": 15.32, "magnetic_order": "none", "formation_energy_with_spin_orbit_eV_per_atom": -1.006, "band_gap_with_spin_orbit_eV": 0.0, "states_at_fermi_level_with_spin_orbit_per_eV_per_atom": 0.23, "dimensions_of_bonding": 2, "is_polar": false, "nearest_neighbours_Å": {"Bi–O": 2.21, "In–O": 2.3, "Cu–S": 2.33}, "neighbours": {"Bi": "4 O at 2.21 Å [BiO₄, all to one side, with angles of 74 and 117°]", "Cu": "4 S at 2.33 Å and 4 Cu at 2.67 Å [CuS₄ tetrahedron]", "In": "8 O at 2.30 Å [InO₈ cube]", "O": "2 Bi at 2.21 Å and 2 In at 2.30 Å", "S": "4 Cu at 2.33 Å"}, "shortest_distances_of_other_pairs_Å": {"Bi–In": 3.63, "Bi–Bi": 3.78, "In–In": 3.78, "Bi–Cu": 3.93}, "lowest_mixture_of_other_formulas": [{"formula": "BiCuOS", "space_group": "P4/nmm", "share_of_atoms": 0.636, "formation_energy_eV_per_atom": -0.811, "structure_is_from": "OQMD"}, {"formula": "In2O3", "space_group": "Ia-3", "share_of_atoms": 0.227, "formation_energy_eV_per_atom": -1.909, "structure_is_from": "the Materials Project"}, {"formula": "Bi2O2(SO4)", "space_group": "C2/c", "share_of_atoms": 0.102, "formation_energy_eV_per_atom": -1.551, "structure_is_from": "OQMD"}, {"formula": "Cu3S2", "space_group": "P-42_1m", "share_of_atoms": 0.028, "formation_energy_eV_per_atom": -0.267, "structure_is_by_analogy": true}, {"formula": "Cu", "share_of_atoms": 0.006}], "energy_above_that_mixture_meV_per_atom": 34}, "structure": {"cell": {"a": 3.776, "c": 23.642}, "sites": [["Bi", "4e", 0, 0, 0.3958], ["Cu", "4d", 0, 0.5, 0.25], ["In", "2a", 0, 0, 0], ["O", "8g", 0, 0.5, 0.0557], ["S", "4e", 0, 0, 0.1922]], "relaxed_in": "r²SCAN+rVV10", "before_relaxation": {"source": "a calculated one from the Alexandria database", "space_group": "I4/mmm", "cell": {"a": 3.831, "c": 24.03}, "sites": [["Bi", "4e", 0, 0, 0.3959], ["Cu", "4d", 0, 0.5, 0.25], ["In", "2a", 0, 0, 0], ["O", "8g", 0, 0.5, 0.0558], ["S", "4e", 0, 0, 0.1928]]}}, "notes_on_the_results": {"notes": ["Through its 4 O, Bi shares edges with 4 In, and corners with 4 Bi (Bi–O–Bi 117°). Through its 4 S, Cu shares edges with 4 Cu, and corners with 4 Cu (Cu–S–Cu 108°). Through its 8 O, In shares edges with 8 Bi and 4 In.", "The strongest bonds, judged by their lengths, form layers, and the shortest contact between those is Bi–S at 3.38 Å. The longer bonds between the layers would make it count as three-dimensional if all were about 0.1 Å shorter, so calling it layered says little about how firmly the layers hold.", "The formation energy is relative to rhombohedral Bi, fcc Cu, fcc In, O₂ molecules and orthorhombic S₈.", "No lower state came from starting with parallel or opposed spins. The first, coarse run had moments, which died in the relaxation.", "Its Fermi level lies about 0.3 eV below a gap of about 1.1 eV, with 1 hole between them for every 11 atoms."]}, "run_times": {"relaxation_and_ground_state": ["The learned potential PET-MAD, first guess at the structure, which DFT may not use (11 atoms): 16 s on 4 vCPUs (AMD EPYC).", "r²SCAN+rVV10 single point, 6 runs (11 atoms): from 9 s (200 k-points, light settings) to 16 s (200 k-points, spin-polarised, light settings) on 4 vCPUs (AMD EPYC), summing to 71 s.", "r²SCAN+rVV10 single point, 3 runs (22 atoms, 100 k-points, spin-polarised, light settings): 10 to 15 s each on 16 vCPUs (AMD EPYC), summing to 37 s.", "r²SCAN+rVV10 relaxation, 3 runs (11 atoms): from 8 s (675 k-points, 2 steps) to 19 s (256 k-points, spin-polarised, 6 steps) on 16 vCPUs (AMD EPYC), summing to 43 s.", "r²SCAN+rVV10 single point with band energies (11 atoms, 256 k-points, bands at 119 k-points): 11 s on 16 vCPUs (AMD EPYC).", "r²SCAN+rVV10 single point with density of states (11 atoms, 144 k-points, 1,152-point k-mesh for the density of states): 11 s on 16 vCPUs (AMD EPYC).", "r²SCAN+rVV10+SOC single point with density of states (11 atoms, 144 k-points, 1,152-point k-mesh for the density of states): 22 s on 16 vCPUs (AMD EPYC).", "Together these used 39 vCPU-minutes."]}}